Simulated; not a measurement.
{"property": "adsorption energy", "adsorbate": "Si(OEt)4", "adsorbate_name": "tetraethoxysilane", "adsorbate_formula": "C8H20O4Si", "surface": "bare rutile TiO₂(110)", "series": ["Adsorption of the compounds SiX4 on bare rutile TiO₂(110), changing the ligands", "Adsorption of Si(OEt)4 on rutile TiO₂(110), changing how the surface is ended"], "definition": "The energy of the slab with one adsorbate, less those of the relaxed clean slab and the free adsorbate, so that a negative one means binding. It has no zero-point, thermal or spin–orbit term.", "method": "Plane-wave PAW DFT, with a dipole correction and Gaussian smearing of 0.01 eV, extrapolated to none. r²SCAN+rVV10 relaxed the slabs at a cutoff of 570 eV with a shifted 2×2 mesh. rev-vdW-DF2, RPBE-D3, HSE06-D3 and ωB97M-V are self-consistent single points on those structures, at 510 eV (570 for ωB97M-V). D3 is the dftd3 library's, with zero damping for RPBE and Becke–Johnson damping for HSE06. The free adsorbate is in a box, at Γ, relaxed from a conformer that the learned potential OrbMol chose. The DFT code's cutoffs are the middle of a smooth edge, and its single points have its search for lower electronic states. The slab's runs have no spin, and that with the adsorbate was tested for a magnetic state.", "slab": "The slab was cut from the bulk crystal, with 3 trilayers, of which the lowest is held. Its back has split water, which stands in for the crystal below. Its cell has 78 O, 12 H and 36 Ti, and one adsorbate on one side, which is 0.87 per nm².", "search": "The learned potential PET-MAD with D3 and another learned potential proposed poses from 240 starts and 48 further moves. DFT took a few steps in 13 trials, and went on to relax 5. The search was for the whole molecule, and didn't look for its reactions, whose products may lie much lower. Starts were put in contact, so a barrier may lie between the gas and a structure here.", "known_errors": "Against 25 measured energies of small molecules on bare MgO, TiO₂ and ZnO, r²SCAN+rVV10 passed our check. It missed them by 0.12 eV on average (20% of their mean), always binding too strongly, and changes between like cases by 0.08 eV (23%). The other methods' errors in the energies were 9% in rev-vdW-DF2, 17% in RPBE-D3, 24% in HSE06-D3 and 19% in ωB97M-V. None of those adsorbates had Si, so this case counts as unchecked. In 76 adsorptions of molecules on silicon and, less often, its oxide and nitride, mostly weak ones, the mean differences from our values corrected to CCSD(T) were 8% (0.05 eV) for r²SCAN+rVV10, 10% for rev-vdW-DF2, 12% for ωB97M-V, 15% for RPBE-D3 and 17% for HSE06-D3. In 70 random cases, two searches that were at least as thorough as this one differed by over 0.05 eV in five (by up to 1.2 eV, or about 50%), and in a sixth only one of them found a minimum with the molecule whole. So a lower structure is missed in a few per cent or more. In 25 cases, 1.3 to 2 times the area moved the energy by 0.02 eV on average (1%), and 0.19 at most. In 27 cases on nine crystalline faces, a slab half as thick again moved it by 0.01 eV on average (1%) and 0.08 at most, but on rutile TiO₂(110) the thickness moved it by up to 0.3 eV (12%).", "notes": ["Binding on this face swings with the number of layers. On the bare slab, split water is bound about 0.1 eV (8%) more strongly than the mean for six and seven layers, and NH₃ within 2% of it. The slab's highest filled level lies in its lower half, about 0.3 eV inside the upper half's gap."], "adsorption_energy_eV": {"r²SCAN+rVV10": -2.14, "rev-vdW-DF2": -1.8, "RPBE-D3": -1.92, "HSE06-D3": -2.35, "ωB97M-V": -2.32}, "agreement": "The 5 functionals agree on the sign. They span 0.55 eV, or 26% of r²SCAN+rVV10's value.", "lower_product_from_another_start": {"about": "So in r²SCAN+rVV10 the whole adsorbate is at best metastable. The barrier to this wasn't calculated and may be high, and other products may lie lower.", "binding": "It is split into C6H15O3Si (bonded to the surface's O and Ti) and C2H5O (bonded to the surface's Ti). Within the adsorbate 1 Si–O bond opened. Within the slab 1 Ti–O bond opened.", "energy_from_the_same_zero_eV": {"r²SCAN+rVV10": -2.82, "rev-vdW-DF2": -2.45, "RPBE-D3": -2.51, "HSE06-D3": -3.09, "ωB97M-V": -3.02}}, "log10_of_the_desorption_rate_per_s": {"about": "Only an estimate, which takes the binding energy for the barrier. Its prefactor of 1e16 per second is assumed, and could be off by two or three powers of ten. Each 0.1 eV of error in the energy is about another, and r²SCAN+rVV10 mostly binds too strongly, so the true rate is probably higher, and may lie outside the range. A reaction may come first.", "150 °C": {"r²SCAN+rVV10": -9, "range_over_the_functionals": [-12, -5]}, "300 °C": {"r²SCAN+rVV10": -3, "range_over_the_functionals": [-5, 0]}}, "in_r²SCAN+rVV10": {"geometry": {"about": "A bond here is a distance within 0.4 Å of the sum of two covalent radii, or 0.3 Å with H.", "binding": "2 of its O are each bonded to 1 Ti of the surface.", "bonds_to_the_surface": {"adsorbate O (which had bonds to 1 C and 1 Si) to surface Ti (which had bonds to 5 O)": {"ang": [2.27, 2.28], "bond_index_ICOBI": [0.24, 0.24]}}, "height_of_its_lowest_O_over_the_outermost_O_ang": 0.98, "its_most_changed_bonds_free_and_adsorbed_ang": {"C–O": [[1.427, 1.482], [1.427, 1.482], [1.427, 1.435], [1.427, 1.435]], "Si–O": [[1.625, 1.671], [1.625, 1.67], [1.625, 1.605], [1.625, 1.605]]}, "largest_move_in_the_slab_but_for_H_ang": {"Ti": 0.13}, "shortest_distance_to_its_periodic_images_ang": 4.06}, "parts_of_the_energy_eV": {"straining_the_slab": 0.46, "straining_the_adsorbate": 0.43, "between_its_periodic_images_without_the_slab": -0.01, "joining_the_two_in_those_shapes": -3.02}, "rVV10's_term_within_the_whole_eV": -0.88, "bader_charges_e": {"net_on_the_adsorbate's_atoms": 0.1, "at_its_closest_bonds_before_and_after": {"adsorbate O (which had bonds to 1 C and 1 Si)": [-1.42, -1.39], "surface Ti (which had bonds to 5 O)": [2.33, 2.37]}}, "dipole_of_the_free_adsorbate_debye": 0.01, "shift_of_the_vacuum_level_on_adsorption_eV": -1.05, "structure": {"about": "In Å, from the slab's nearest atom, with z along the outward normal.", "cell_ang": [[10.972, 0.0, 0.0], [3.312, 10.46, 0.0], [0.0, 0.0, 34.0]], "adsorbate": ["Si 0.70 -3.47 1.98", "C -1.15 -0.72 4.15", "C -0.95 -1.38 2.81", "O -0.14 -2.55 2.99", "H -0.19 -0.42 4.58", "H -1.63 -1.41 4.85", "H -1.77 0.16 4.04", "H -0.46 -0.71 2.10", "H -1.90 -1.68 2.36", "C 3.83 -2.12 2.19", "C 2.49 -1.57 1.77", "O 1.70 -2.56 0.99", "H 4.38 -1.32 2.70", "H 3.72 -2.95 2.88", "H 4.43 -2.45 1.34", "H 1.89 -1.29 2.63", "H 2.57 -0.70 1.13", "C 2.71 -6.11 4.16", "C 2.38 -5.53 2.81", "O 1.54 -4.39 3.00", "H 3.22 -5.37 4.79", "H 1.80 -6.42 4.68", "H 3.36 -6.98 4.05", "H 3.29 -5.22 2.28", "H 1.87 -6.26 2.17", "C -2.42 -4.81 2.19", "C -1.08 -5.36 1.76", "O -0.29 -4.37 0.99", "H -3.02 -4.47 1.34", "H -2.97 -5.61 2.70", "H -2.30 -3.98 2.88", "H -0.48 -5.65 2.63", "H -1.17 -6.23 1.12"], "nearest_atoms_of_the_slab": ["O 0.00 0.00 0.00", "Ti -0.47 -4.35 -1.28", "O 2.38 -0.70 -1.14", "O -0.97 -6.23 -1.15", "Ti 1.89 -2.58 -1.28", "O 1.41 -6.93 0.00", "O 3.80 -5.19 0.00", "O -2.38 -1.73 0.00", "O -4.78 -3.46 0.01", "O -2.41 -4.24 -1.11", "O 3.83 -2.69 -1.11", "O -0.95 -8.69 0.02", "O -0.04 -2.48 -1.17", "O 1.46 -4.45 -1.17", "Ti 0.25 -7.84 -1.07", "Ti 1.17 0.92 -1.07", "Ti -2.87 -6.07 -1.45", "Ti 4.28 -0.85 -1.45", "Ti -3.59 -2.59 -1.07", "Ti 5.01 -4.34 -1.07", "Ti -1.21 -0.84 -1.08", "Ti 2.63 -6.08 -1.08", "O -4.78 -5.97 -1.08", "O 6.20 -0.96 -1.09", "O -3.34 -7.93 -1.09", "O 4.76 1.01 -1.08"]}}, "orbital_levels_from_the_vacuum_eV": {"about": "A thin slab's edges differ from a thick crystal's, and may be those of either face. An empty level within 1.2 eV of the vacuum is left out.", "r²SCAN+rVV10": {"clean_slab_over_the_whole_zone": {"highest_filled": -7.53, "lowest_empty": -5.3}, "free_adsorbate": {"highest_filled": -6.66}, "clean_slab_on_the_mesh": {"highest_filled": -7.59, "lowest_empty": -5.22}, "with_the_adsorbate_on_the_mesh": {"highest_filled": -6.53, "lowest_empty": -4.13, "shares_of_those_on_the_adsorbate": [0.0, 0.0]}}, "HSE06": {"clean_slab_over_the_whole_zone": {"highest_filled": -8.26, "lowest_empty": -4.88}, "free_adsorbate": {"highest_filled": -7.52}, "clean_slab_on_the_mesh": {"highest_filled": -8.33, "lowest_empty": -4.82}, "with_the_adsorbate_on_the_mesh": {"highest_filled": -7.29, "lowest_empty": -3.74, "shares_of_those_on_the_adsorbate": [0.0, 0.0]}}}, "runs_below": "They are those on the slab with its adsorbate, and any that ran out of memory. The references' had like inputs, and are left out with their warnings. The first steps were stopped after six on purpose, which the DFT code can call a failure.", "run_times": ["run in the DFT code that needed more memory: 47 s on 8 vCPUs (AMD EPYC).", "relaxations with a learned potential, and not DFT (159 atoms): 74 s on one shared H100.", "search for poses with the learned potential PET-MAD-S 1.6.0 and D3 (159 atoms): 2,227 s on 16 vCPUs (AMD EPYC).", "r²SCAN+rVV10 first steps from several poses in the DFT code, 4 runs (159 atoms): 807 to 1,354 s each on 8 vCPUs (AMD EPYC, Intel Xeon).", "r²SCAN+rVV10 relaxation, 5 runs (159 atoms): 642 to 3,069 s each on 8 vCPUs (AMD EPYC, Intel Xeon).", "r²SCAN+rVV10 single point, 3 runs (159 atoms): 689 to 793 s each on 16 vCPUs (AMD EPYC, Intel Xeon).", "rev-vdW-DF2 and RPBE single points, 2 runs (159 atoms): 175 to 184 s each on 8 vCPUs (AMD EPYC).", "HSE06 single point, 2 runs (159 atoms): 1,969 to 2,877 s each on 16 vCPUs (Intel Xeon).", "run in the DFT code that needed more memory, 2 runs: 3,461 to 5,475 s each on 16 vCPUs (Intel Xeon).", "ωB97M-V single point, 2 runs (159 atoms): 4,537 to 6,851 s each on 32 vCPUs (Intel Xeon)."]}